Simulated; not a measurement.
{"formula": "P4S3", "space_group": "Pnma", "property": "relaxed structure and ground state", "method": {"name": "revPBE+D3", "program": "dft", "in_general": "The crystal is relaxed with density functional theory in a plane-wave PAW code, using revPBE+D3, with spin. That is revPBE, a GGA functional, with the D3(BJ) correction for dispersion forces. DFT starts from a learned potential's guess (PET-MAD or PET-OMat) where that lies near the starting structure, and from the starting structure too where the guess goes far. A few collinear magnetic orders are tried wherever a moment survives, and the relaxation keeps the starting symmetry unless such an order lowers it. All this is at 0 K, for perfectly ordered crystals, without zero-point energy, spin–orbit coupling or a Hubbard U."}, "structure": {"cell": {"a": 9.993, "b": 9.135, "c": 13.058}, "sites": [["P", "4c", 0.0151, 0.25, 0.0004], ["P", "4c", 0.0843, 0.25, 0.2492], ["P", "4c", 0.2225, 0.25, 0.6846], ["P", "4c", 0.4618, 0.25, 0.9735], ["P", "8d", 0.05, 0.1272, 0.7551], ["P", "8d", 0.2439, 0.1265, 0.1627], ["S", "4c", 0.1733, 0.25, 0.5274], ["S", "4c", 0.4223, 0.25, 0.3532], ["S", "8d", 0.0712, 0.5726, 0.3709], ["S", "8d", 0.1514, 0.0741, 0.0232]], "relaxed_in": "revPBE+D3", "starting_structure": "a calculated one from the Materials Project", "before_relaxation": {"space_group": "Pnma", "cell": {"a": 10.702, "b": 9.864, "c": 14.258}, "sites": [["P", "4c", 0.0228, 0.25, 0.0097], ["P", "4c", 0.0797, 0.25, 0.2358], ["P", "4c", 0.208, 0.25, 0.6789], ["P", "4c", 0.4683, 0.25, 0.965], ["P", "8d", 0.048, 0.137, 0.7428], ["P", "8d", 0.2301, 0.1366, 0.16], ["S", "4c", 0.1651, 0.25, 0.5357], ["S", "4c", 0.4315, 0.25, 0.3595], ["S", "8d", 0.0634, 0.5868, 0.3724], ["S", "8d", 0.1475, 0.0875, 0.0318]]}}, "values": {"volume_Å3_per_atom": 21.28, "density_g_per_cm3": 2.45, "formation_energy_eV_per_atom": -0.074, "band_gap_eV": 2.05, "least_direct_gap_eV": 2.06, "magnetic_order": "none"}, "notes_on_the_results": {"notes": ["Relaxed P₄S₃: space group Pnma, 56 atoms in the primitive cell, 21.28 Å³ per atom, 2.45 g/cm³", "Neighbours: P1 and P4 have 3 S at 2.11 to 2.13 Å. P2, P3, P5 and P6 have 1 S at 2.10 to 2.11 Å and 2 P at 2.24 to 2.26 Å. S1, S2, S3 and S4 have 2 P at 2.10 to 2.13 Å (103 to 104° apart).", "The strongest bonds, judged by their lengths, form separate P₄S₃ groups, and the shortest contact between those is P–S at 3.26 Å.", "DFT ends in this structure both from the starting structure and from a learned potential's guess.", "Formation energy: −0.074 eV per atom, from black P (space group Cmce; measured enthalpies usually start from red P or else from white P, which lies higher) and orthorhombic S₈ (space group Fddd).", "Magnetism: no moments survive from a start with parallel spins.", "Band gap (revPBE+D3): 2.05 eV, indirect, from Γ to a point near k = (0, 0.33, 0). At their nearest, the two edges' k-points lie 0.23 Å⁻¹ apart. The least direct gap is 2.06 eV, at a point near k = (0, 0.39, 0). Here k is in the reciprocal axes of the conventional cell."]}, "run_times": {"this_calculation": ["The learned potential PET-MAD, first guess at the structure, which DFT may not use (56 atoms): 13 s on 4 vCPUs (Intel Xeon).", "revPBE+D3 single point, 2 runs (56 atoms, 8 k-points, spin-polarised): 17 to 33 s each on 16 vCPUs.", "revPBE+D3 relaxation, 5 runs (56 atoms): from 14 s (8 k-points, 2 steps) to 28 s (8 k-points, 10 steps) on 16 vCPUs, summing to 1.9 min.", "revPBE+D3 single point with band energies, 5 runs (56 atoms, 8 k-points): from 10 s (bands at 8 k-points) to 28 s (bands at 47 k-points) on 16 vCPUs, summing to 1.9 min.", "s-dftd3, D3 dispersion energies at several volumes (56 atoms): 1 s on 4 vCPUs (Intel Xeon).", "Together these used 75 vCPU-minutes."]}}